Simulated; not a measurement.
{"formula": "ZrO2", "space_group": "P2_1/c", "property": "a dopant's or impurity's charge states, levels and formation energy", "of": {"defect": "interstitial Au"}, "series": ["Guests between the atoms in ZrO2 (P2_1/c)", "Au between the atoms in different crystals"], "results": {"r²SCAN": {"method": {"name": "r²SCAN supercell at one k-point, searched from several starting structures in PBEsol, corrected for its size, and set against HSE06's band edges, with the energies of the states that are stable or nearly so from a larger supercell of 144 atoms", "program": "VASP 6.6.1 for the supercells and the alignment of the band edges, and our DFT code for the host's permittivities, gap in HSE06 and competing phases, with our own scripts for the search, the relaxations and the size correction", "known_error": "As it's run here, against 10 measured levels of interstitials (all in Si or Ge), this method was 0.08 eV off on average, or 7% of the gap (18% at worst), where guessing mid-gap is 27% off. Any that it didn't find in the gap (2) count as at its edge. That passed our mark. As it's run here, against 33 measured levels of 4d and 5d metals on a site (21 in Si or Ge), this method was 0.18 eV off on average, or 14% of the gap (35% at worst), and mostly too high, where guessing mid-gap is 26% off. Any that it didn't find in the gap (5) count as at its edge. That passed our mark. The tests of the method as it's run here weren't blind: the calculation, and our rules for which values count, were refined after results on those cases had been seen, though nothing was fitted to them. Formation energies were checked only for 8 interstitial 3d metals in Si, and were 0.43 eV (16%) from measured ones on average, and mostly too low.", "formation_energies": "They are VASP's, all lowered by 0.06 eV, which is our DFT code's difference from it on single points at a charge of +1, each with its own elements. That is because VASP's PAW files here are lighter. At a charge of +3 the shifted energy still lies about 0.10 eV above our DFT code's."}, "values": {"host_band_gap_in_HSE06_eV": 5.21, "stable_charges": [3, 1, -1], "further_charges_may_be_stable": true, "transition_levels": [{"charges": "+3/+1", "above_valence_band_eV": 2.18, "below_conduction_band_eV": 3.02}, {"charges": "+1/-1", "above_valence_band_eV": 3.6, "below_conduction_band_eV": 1.61}], "formation_energy_with_fermi_level_at_valence_band_top_eV": {"+3": -1.81, "+2": 0.44, "+1": 2.56, "0": 6.38, "-1": 9.75}, "formation_energy_with_fermi_level_in_mid_gap_eV": 5.16, "growth_for_these_energies": {"favours_the_defect": "most", "chemical_potentials_from_elements_at_0_K_eV": {"Au": 0.0}, "in_equilibrium_with": ["elemental Au"]}, "capture_of_a_carrier": {"charge_before": 3, "captures": "electron", "zero_phonon_line_eV": 2.96, "relaxation_energy_eV": 1.22, "mean_phonon_energy_meV": 73, "huang_rhys_factor": 16.7, "classical_barrier_to_nonradiative_capture_eV": 0.62, "emission_peak_if_radiative_eV": 1.74, "emission_width_at_300_K_eV": 0.75}}, "bader_charges": {"method": "Bader's partition of r²SCAN's density in our DFT code, on VASP's structures and spins, in units of e. They are usually much smaller than formal charges.", "by_the_cell's_charge": {"+3": {"guest": 1.04, "nearest_neighbours": [{"element": "O", "count": 4, "mean_charge": -1.14, "in_the_perfect_crystal": -1.32}]}, "+1": {"guest": 0.33, "nearest_neighbours": [{"element": "O", "count": 3, "mean_charge": -1.23, "in_the_perfect_crystal": -1.33}]}, "−1": {"guest": -0.47, "nearest_neighbours": [{"element": "Zr", "count": 2, "mean_charge": 2.58, "in_the_perfect_crystal": 2.69}, {"element": "O", "count": 4, "mean_charge": -1.31, "in_the_perfect_crystal": -1.34}]}, "−2": {"guest": -0.59, "nearest_neighbours": [{"element": "Zr", "count": 3, "mean_charge": 2.48, "in_the_perfect_crystal": 2.69}, {"element": "O", "count": 4, "mean_charge": -1.32, "in_the_perfect_crystal": -1.34}]}, "−3": {"guest": -0.89, "nearest_neighbours": [{"element": "Zr", "count": 4, "mean_charge": 2.47, "in_the_perfect_crystal": 2.69}, {"element": "O", "count": 4, "mean_charge": -1.33, "in_the_perfect_crystal": -1.33}]}}}, "second_code": {"method": "Our DFT code repeated the stable states in r²SCAN as single points on VASP's structures and spins, with its own PAW files and its own energies of the elements. It then searched each for a lower electronic state, with the spin free and the atoms held. The structures, the band edges, any change in a larger supercell and any hydrogen-like estimate are taken from the first calculation, so those aren't checked.", "levels_above_valence_band": {"(+3/+1)": {"VASP_eV": 2.18, "dft_eV": 2.23, "difference_as_percent_of_the_gap": 1.0}, "(+1/−1)": {"VASP_eV": 3.6, "dft_eV": 3.61, "difference_as_percent_of_the_gap": 0.3}}, "formation_energy_from_the_elements_in_mid_gap": {"VASP_eV": 5.22, "dft_eV": 5.16, "difference_as_percent": -1.1}, "search_by_charge": {"+3": "It found no state more than 0.05 eV lower.", "+1": "It found no state more than 0.05 eV lower.", "−1": "It found no state more than 0.05 eV lower.", "−2": "It found no state more than 0.05 eV lower.", "−3": "It found no state more than 0.05 eV lower."}}, "g0w0": {"method": "Our DFT code ran G₀W₀ from r²SCAN, without spin–orbit coupling, on the host's own cell, with a k-mesh of 3×3×3, and on the defect's closed shells, with the supercell's 72 sites and one k-point. A closed shell's quasiparticle gives the level with the atoms held, and our own code corrects that for the cell's size, taking its charge as a point. VASP's energy of the relaxation that follows is added where an electron leaves, and subtracted where one arrives. A level that takes several electrons at once is the mean of its steps. These levels weren't converged in the cell's size or checked against measurements, and a d or f level can depend strongly on the functional from which G₀W₀ starts.", "host's_gap_eV": 5.5, "levels": {"(+3/+1)": {"r²SCAN's_level_as_percent_of_HSE06's_gap": 42, "G₀W₀'s_level_above_its_valence_band_eV": 2.02, "as_percent_of_its_gap": 37, "steps": [{"from_charge": 3, "to_charge": 2, "G₀W₀'s_level_with_the_atoms_held_eV": 3.3, "r²SCAN's_relaxation_energy_eV": 1.22, "change_in_a_larger_supercell_eV": 0.01}, {"from_charge": 1, "to_charge": 2, "G₀W₀'s_level_with_the_atoms_held_eV": 0.42, "r²SCAN's_relaxation_energy_eV": 1.54, "change_in_a_larger_supercell_eV": -0.02}]}, "(+1/−1)": {"r²SCAN's_level_as_percent_of_HSE06's_gap": 69, "G₀W₀'s_level_above_its_valence_band_eV": 3.69, "as_percent_of_its_gap": 67, "steps": [{"from_charge": 1, "to_charge": 0, "G₀W₀'s_level_with_the_atoms_held_eV": 4.98, "r²SCAN's_relaxation_energy_eV": 1.06, "change_in_a_larger_supercell_eV": 0.05}, {"from_charge": -1, "to_charge": 0, "G₀W₀'s_level_with_the_atoms_held_eV": 2.36, "r²SCAN's_relaxation_energy_eV": 0.98, "change_in_a_larger_supercell_eV": 0.06}]}}}}, "HSE06": {"method": {"name": "HSE06 supercell at one k-point, with the atoms relaxed from where r²SCAN left them after a search in PBEsol, and corrected for its size, with r²SCAN's changes of energy in a larger supercell of 144 atoms", "program": "Our DFT code, after the semilocal runs in VASP 6.6.1, with our own scripts for the search, the relaxations and the size correction", "known_error": "As it's run here, against 9 measured levels of interstitials (all in Si or Ge), this method was 0.13 eV off on average, or 12% of the gap (28% at worst), where guessing mid-gap is 26% off. Any that it didn't find in the gap (2) count as at its edge. That missed our pass mark, since it lacked over a fifth of the levels. It gave no value for 1 more. As it's run here, against 33 measured levels of 4d and 5d metals on a site (21 in Si or Ge), this method was 0.12 eV off on average, or 10% of the gap (32% at worst), and mostly too high, where guessing mid-gap is 26% off. Any that it didn't find in the gap (6) count as at its edge. That passed our mark. The tests of the method as it's run here weren't blind: the calculation, and our rules for which values count, were refined after results on those cases had been seen, though nothing was fitted to them."}, "values": {"host_band_gap_eV": 5.29, "stable_charges": [3, 1, -1], "further_charges_may_be_stable": true, "transition_levels": [{"charges": "+3/+1", "above_valence_band_eV": 2.24, "below_conduction_band_eV": 3.04}, {"charges": "+1/-1", "above_valence_band_eV": 3.78, "below_conduction_band_eV": 1.51}]}}, "DD-RSH-CAM": {"method": {"name": "DD-RSH-CAM supercell at one k-point, with the atoms relaxed from where r²SCAN left them after a search in PBEsol, and corrected for its size, with r²SCAN's changes of energy in a larger supercell of 144 atoms", "program": "Our DFT code, after the semilocal runs in VASP 6.6.1, with our own scripts for the search, the relaxations and the size correction", "known_error": "As it's run here, against 9 measured levels of interstitials (all in Si or Ge), this method was 0.23 eV off on average, or 20% of the gap (54% at worst), and mostly too high, where guessing mid-gap is 26% off. Any that it didn't find in the gap (2) count as at its edge. That missed our pass mark, since it lacked over a fifth of the levels. It gave no value for 1 more. As it's run here, against 31 measured levels of 4d and 5d metals on a site (21 in Si or Ge), this method was 0.17 eV off on average, or 13% of the gap (32% at worst), and mostly too high, where guessing mid-gap is 25% off. Any that it didn't find in the gap (6) count as at its edge. That passed our mark. It gave no value for 2 more. The tests of the method as it's run here weren't blind: the calculation, and our rules for which values count, were refined after results on those cases had been seen, though nothing was fitted to them."}, "values": {"host_band_gap_eV": 6.33, "stable_charges": [3, 1, -1], "further_charges_may_be_stable": true, "transition_levels": [{"charges": "+3/+1", "above_valence_band_eV": 2.87, "below_conduction_band_eV": 3.46}, {"charges": "+1/-1", "above_valence_band_eV": 4.51, "below_conduction_band_eV": 1.82}]}}}, "agreement": "The functionals r²SCAN, HSE06 and DD-RSH-CAM agree that this defect can turn positive (a donor level) or negative (an acceptor level), and that it is stable at a charge of +3, +1 and −1. A level counts here however deep it is, and needn't dope the crystal. Further charges may be stable in each. Of the levels that can be compared, (+3/+1) differs most: r²SCAN, HSE06 and DD-RSH-CAM put it 42%, 42% and 45% of the way up their gaps, and differ by 3% of the gap. These results aren't independent: the hybrids start from r²SCAN's structures and spins, or from each other's, and try no other charge, and r²SCAN takes HSE06's band edges.", "formation_energy_from_the_elements_in_mid_gap": {"about": "The guest comes from its element at 0 K, and any atom that it replaces returns to its own, so no compound limits their chemical potentials. The Fermi level is in the middle of HSE06's gap, and each method has its own lowest charge there. The elements have r²SCAN's structures and magnetic orders in each method, but for weak moments and moves worth under 0.05 eV, and any change that r²SCAN found in a larger supercell is added in each. Unless it's noted otherwise, the r²SCAN and rev-vdW-DF2 values are VASP's, shifted by our DFT code's difference from it on single points in r²SCAN. The HSE06 value comes from the same code and supercells as its levels, with no dispersion forces. The rev-vdW-DF2 value comes from single points in VASP on r²SCAN's structures and spins, at each charge within 0.5 eV of the lowest in r²SCAN. HSE06's and rev-vdW-DF2's formation energies haven't been checked against measurements.", "r²SCAN": {"program": "VASP, shifted towards our DFT code", "charge": 1, "energy_eV": 5.16}, "HSE06": {"program": "our DFT code", "charge": 1, "energy_eV": 5.28, "by_charge_with_fermi_level_at_valence_band_top_eV": {"+3": -1.85, "+1": 2.64, "−1": 10.2}}, "rev-vdW-DF2": {"program": "VASP, shifted towards our DFT code", "charge": 1, "energy_eV": 4.97}, "agreement": {"on_the_sign": "they agree", "spread_eV": 0.31, "spread_as_percent_of_the_mean_size": 6}}, "explaining_quantities": {"about": "These are for the first supercell, and the charges that came out stable, except those whose energy is only an estimate. Each functional relaxes from the last one's structure, and stops once it's predicted to gain under 8 meV more (16 in r²SCAN, after its first step), so distances may be a few hundredths of an Å off its own minimum, or still the last one's. One k-point can split bonds that should be equal, by as much as 6% for a soft centre in a narrow gap, and so a splitting of that size doesn't show a real distortion. A guest's move off its site may be false too. Orbitals are Kohn–Sham ones at the supercell's one k-point, which misses the band edges, and count from that functional's own valence-band top with no correction for the cell's charge, so they aren't transition levels. The nearest atoms needn't all be bonded.", "host_band_edges_on_r²SCAN's_structure_with_the_mean_potentials_aligned": {"r²SCAN": {"valence_band_top_eV": 0.0, "conduction_band_bottom_eV": 4.15}, "HSE06": {"valence_band_top_eV": -0.7, "conduction_band_bottom_eV": 4.51}}, "host_static_permittivity_in_r²SCAN_principal_values": [16.5, 21.0, 22.8], "r²SCAN": {"moments_and_shares": "within VASP's atomic spheres", "by_charge": {"+3": {"no_atom_moved_in_this_functional": true, "nearest_atoms_Å": {"O": [1.98, 1.98, 1.99, 1.99]}, "largest_move_of_a_host_atom_Å": 0.39, "the_cell's_moment_μB": 0, "highest_filled_orbital": {"eV": -0.13, "percent_on_the_guest": 2}, "lowest_empty_orbital": {"eV": 2.44, "percent_on_the_guest": 46}}, "+1": {"no_atom_moved_in_this_functional": true, "nearest_atoms_Å": {"O": [2.04, 2.13, 2.21, 2.54]}, "largest_move_of_a_host_atom_Å": 0.38, "the_cell's_moment_μB": 0, "highest_filled_orbital": {"eV": 0.64, "percent_on_the_guest": 39}, "lowest_empty_orbital": {"eV": 3.84, "percent_on_the_guest": 24}}, "-1": {"nearest_atoms_Å": {"O": [2.22, 2.45, 2.58, 2.61, 2.72], "Zr": [2.57, 2.67, 2.73, 2.77]}, "largest_move_of_a_host_atom_Å": 0.96, "the_cell's_moment_μB": 0, "highest_filled_orbital": {"eV": 1.97, "percent_on_the_guest": 28}, "lowest_empty_orbital": {"eV": 4.19, "percent_on_the_guest": 6}}, "-2": {"is_settled": false, "nearest_atoms_Å": {"O": [2.27, 2.5, 2.62, 2.65, 2.79, 2.79], "Zr": [2.54, 2.65, 2.68, 2.8]}, "largest_move_of_a_host_atom_Å": 1.05, "the_cell's_moment_μB": 1, "moment_on_the_guest_μB": 0.05, "highest_filled_orbital": {"eV": 3.8, "percent_on_the_guest": 10}, "lowest_empty_orbital": {"eV": 4.27, "percent_on_the_guest": 6}}, "-3": {"is_settled": false, "nearest_atoms_Å": {"O": [2.33, 2.67, 2.68, 2.83, 2.85], "Zr": [2.57, 2.57, 2.74, 2.82]}, "largest_move_of_a_host_atom_Å": 1.7, "the_cell's_moment_μB": 0, "highest_filled_orbital": {"eV": 3.73, "percent_on_the_guest": 14}, "lowest_empty_orbital": {"eV": 4.29, "percent_on_the_guest": 2}}}}, "HSE06": {"moments_and_shares": "Hirshfeld's and Voronoi's, in our DFT code", "by_charge": {"+3": {"nearest_atoms_Å": {"O": [1.96, 1.96, 1.96, 1.96]}, "largest_move_of_a_host_atom_Å": 0.4, "the_cell's_moment_μB": 0, "highest_filled_orbital": {"eV": -0.15, "percent_on_the_guest": 1}, "lowest_empty_orbital": {"eV": 3.95, "percent_on_the_guest": 39}}, "+1": {"nearest_atoms_Å": {"O": [2.04, 2.14, 2.2, 2.55]}, "largest_move_of_a_host_atom_Å": 0.36, "the_cell's_moment_μB": 0, "highest_filled_orbital": {"eV": 0.84, "percent_on_the_guest": 34}, "lowest_empty_orbital": {"eV": 5.03, "percent_on_the_guest": 19}}, "-1": {"nearest_atoms_Å": {"O": [2.19, 2.43, 2.57, 2.62, 2.72], "Zr": [2.59, 2.66, 2.73]}, "largest_move_of_a_host_atom_Å": 0.94, "the_cell's_moment_μB": 0, "highest_filled_orbital": {"eV": 2.46, "percent_on_the_guest": 28}, "lowest_empty_orbital": {"eV": 5.29, "percent_on_the_guest": 7}}, "-2": {"is_settled": false, "nearest_atoms_Å": {"O": [2.25, 2.5, 2.61, 2.66, 2.77], "Zr": [2.55, 2.65, 2.68]}, "largest_move_of_a_host_atom_Å": 1.06, "the_cell's_moment_μB": 1, "moment_on_the_guest_μB": 0.1, "highest_filled_orbital": {"eV": 4.31, "percent_on_the_guest": 11}, "lowest_empty_orbital": {"eV": 5.34, "percent_on_the_guest": 8}}, "-3": {"is_settled": false, "nearest_atoms_Å": {"O": [2.3, 2.66, 2.66, 2.86, 2.87], "Zr": [2.57, 2.58, 2.74, 2.81]}, "largest_move_of_a_host_atom_Å": 1.71, "the_cell's_moment_μB": 0, "highest_filled_orbital": {"eV": 4.24, "percent_on_the_guest": 16}, "lowest_empty_orbital": {"eV": 5.4, "percent_on_the_guest": 2}}}}, "DD-RSH-CAM": {"moments_and_shares": "Hirshfeld's and Voronoi's, in our DFT code", "by_charge": {"+3": {"nearest_atoms_Å": {"O": [1.95, 1.95, 1.97, 1.97]}, "largest_move_of_a_host_atom_Å": 0.4, "the_cell's_moment_μB": 0, "highest_filled_orbital": {"eV": -0.14, "percent_on_the_guest": 1}, "lowest_empty_orbital": {"eV": 5.08, "percent_on_the_guest": 38}}, "+1": {"nearest_atoms_Å": {"O": [2.05, 2.16, 2.19, 2.54]}, "largest_move_of_a_host_atom_Å": 0.39, "the_cell's_moment_μB": 0, "highest_filled_orbital": {"eV": 0.94, "percent_on_the_guest": 34}, "lowest_empty_orbital": {"eV": 6.01, "percent_on_the_guest": 19}}, "-1": {"nearest_atoms_Å": {"O": [2.18, 2.45, 2.56, 2.63], "Zr": [2.59, 2.67]}, "largest_move_of_a_host_atom_Å": 0.9, "the_cell's_moment_μB": 0, "highest_filled_orbital": {"eV": 2.9, "percent_on_the_guest": 29}, "lowest_empty_orbital": {"eV": 6.3, "percent_on_the_guest": 7}}, "-2": {"is_settled": false, "nearest_atoms_Å": {"O": [2.23, 2.53, 2.6, 2.67, 2.74], "Zr": [2.55, 2.65, 2.68]}, "largest_move_of_a_host_atom_Å": 1.02, "the_cell's_moment_μB": 1, "moment_on_the_guest_μB": 0.1, "highest_filled_orbital": {"eV": 4.74, "percent_on_the_guest": 11}, "lowest_empty_orbital": {"eV": 6.38, "percent_on_the_guest": 8}}, "-3": {"is_settled": false, "nearest_atoms_Å": {"O": [2.29, 2.64, 2.65], "Zr": [2.58, 2.59, 2.74, 2.81]}, "largest_move_of_a_host_atom_Å": 1.67, "the_cell's_moment_μB": 0, "highest_filled_orbital": {"eV": 4.74, "percent_on_the_guest": 16}, "lowest_empty_orbital": {"eV": 6.44, "percent_on_the_guest": 2}}}}}, "structure": {"host": {"relaxed_in": "r²SCAN", "relaxed_by": "our DFT code", "cell": {"a": 5.153, "b": 5.225, "c": 5.33, "beta": 99.41}, "sites": [["Zr", "4e", 0.2239, 0.0421, 0.2903], ["O", "4e", 0.0504, 0.7427, 0.5221], ["O", "4e", 0.4311, 0.167, 0.6554]], "starting_structure": "a measured one from the Crystallography Open Database"}, "defect_in_r²SCAN": {"supercell_vectors_Å": [[6.014, -5.225, -5.27], [6.014, 5.225, -5.27], [3.43, 0.0, 10.51]], "the_16_nearest_atoms_from_the_guest_by_charge_Å": {"+3": [["O", 0.06, 0.91, -1.76], ["O", -0.06, -0.91, 1.76], ["O", -0.53, 1.71, 0.88], ["O", 0.52, -1.71, -0.88], ["Zr", 2.01, -0.2, -1.72], ["Zr", -2.02, 0.18, 1.72], ["O", 2.41, 1.26, -0.16], ["O", -2.41, -1.28, 0.17], ["Zr", -1.34, 2.5, -1.11], ["Zr", 1.34, -2.51, 1.11], ["O", -2.85, 1.27, -0.06], ["O", 2.84, -1.29, 0.05], ["Zr", 1.32, 2.85, 1.12], ["Zr", -1.33, -2.86, -1.12], ["O", 1.87, 1.32, 2.48], ["O", -1.87, -1.33, -2.48]], "+1": [["O", -0.8, -1.41, 1.24], ["O", 1.69, 0.97, -0.85], ["O", -1.35, 1.73, 0.28], ["O", 1.3, 1.16, 1.85], ["O", -0.67, 0.59, -2.5], ["Zr", 1.11, -0.56, -2.38], ["Zr", -2.53, -0.08, 0.92], ["O", -0.06, -2.14, -1.65], ["Zr", 0.59, 2.7, 0.48], ["Zr", 0.66, -2.74, 0.34], ["O", 2.29, -1.6, -0.65], ["Zr", 2.87, -0.08, 0.84], ["O", 1.71, -1.59, 2.03], ["Zr", 0.17, -0.51, 3.08], ["O", -1.57, 0.55, 2.73], ["Zr", -1.9, 2.14, -1.8]], "-1": [["O", 1.32, 1.77, -0.25], ["O", -1.99, 1.03, 0.98], ["Zr", 2.39, -0.19, -0.91], ["O", -1.43, 1.17, -1.8], ["O", 0.92, -1.87, -1.57], ["Zr", -1.19, -0.54, 2.33], ["O", 0.58, 0.62, 2.59], ["Zr", -0.63, -2.64, -0.32], ["Zr", -0.7, 2.65, -0.4], ["O", -0.03, -2.22, 1.73], ["O", -2.42, -1.62, 0.7], ["Zr", -2.94, -0.07, -0.73], ["Zr", -0.23, -0.58, -2.99], ["O", 1.47, 0.53, -2.66], ["O", -1.82, -1.6, -2.0], ["Zr", 1.83, 2.11, 1.82]], "-2, not settled": [["O", 1.3, 1.84, -0.22], ["O", -2.0, 1.13, 0.97], ["Zr", 2.36, -0.13, -0.91], ["O", -1.45, 1.24, -1.79], ["O", 0.94, -1.89, -1.6], ["Zr", -1.18, -0.45, 2.33], ["Zr", -0.62, -2.59, -0.32], ["O", -0.03, -2.17, 1.75], ["O", 0.58, 0.7, 2.63], ["Zr", -0.7, 2.69, -0.38], ["O", -2.42, -1.55, 0.7], ["Zr", -0.2, -0.5, -2.94], ["Zr", -2.94, -0.01, -0.72], ["O", -1.83, -1.54, -1.98], ["O", 1.52, 0.59, -2.73], ["O", 2.87, -1.58, 0.62]], "-3, not settled": [["O", 1.16, 2.02, -0.03], ["Zr", -0.82, -2.42, -0.26], ["Zr", 2.46, 0.27, -0.7], ["O", -1.5, 1.42, -1.69], ["O", -0.21, -1.91, 1.87], ["Zr", -1.36, -0.14, 2.37], ["Zr", -0.25, -0.29, -2.8], ["O", 0.52, 0.88, 2.64], ["O", -2.17, 1.45, 1.14], ["Zr", -0.81, 2.83, -0.21], ["O", 0.39, -2.13, -2.07], ["O", 1.47, 0.82, -2.52], ["O", -2.06, -1.3, -1.84], ["O", -2.64, -1.29, 0.86], ["Zr", -3.0, 0.26, -0.55], ["O", 2.82, -1.26, 0.72]]}}}, "notes": {"on all the methods": ["Charges from +3 to −3 were calculated, in a supercell of 72 atoms whose images lie 9.6 Å apart. There, at one mean-value k-point, away from Γ, VASP relaxed 112 defect structures with PBEsol, and then, with r²SCAN, the best at each charge that the defect held. A relaxation stops, often at its first step in the second functional, once it is predicted to gain under 4 meV more in the first or 8 meV in the second (16 after its first step), and that gain is counted. One that runs out of steps may have up to 50 meV left. The size correction (after Kumagai and Oba) uses a static permittivity of 17 to 23 by axis. Of the structures in PBEsol, 68 began from random places, at charges of +3, +2, +1, 0, −1, −2 and −3, and one of these came to no usable end. Where PBEsol left other forms near the best there, the lowest few were relaxed in r²SCAN too. Last, eight in PBEsol began from the best structure of a nearby charge. That stage found no clearly lower state that is counted. Since the first supercell's size can decide between close structures, one more of them, at a charge of −2, was relaxed in r²SCAN in a larger one too. No clearly lower state came of that.", "No charge more positive than +3 was calculated, though it may reach one, so a level may be missing, and the formation energy too high.", "Only its likeliest places and some random ones were calculated, so a lower one may have been missed.", "A guest that takes a host atom's site, and leaves that atom between the others, can count as this defect too, but the search often misses such forms. The values aren't compared with those of the two as separate defects, which may cost less.", "Only the nearest neighbours are listed, so longer bonds may be left out.", "Every value leaves out spin–orbit coupling, which in r²SCAN hardly changes the host's gap. It is strong in the 5d shell of Au, so any level or spin that involves that shell is less sure.", "The host was relaxed with its symmetry kept. On a coarser k-mesh that both codes took, VASP's gap with the supercell's PAW files differs from our DFT code's in HSE06 by +0.003 eV (+0.1%), and in DD-RSH-CAM by +0.014 eV (+0.2%).", "DD-RSH-CAM's share of exact exchange comes from the electronic permittivity in r²SCAN, and wasn't made self-consistent. Fitted to the screening in the random-phase approximation on r²SCAN's bands, its inverse range is 1.47 Å⁻¹.", "The search can still miss a lower structure. In 91 settled defects of a random sample, twelve further random starting structures at each charge that they held lowered the least energy at some Fermi level by over 0.1 eV in 11, in r²SCAN's first supercell. The median of those falls was 0.4 eV (17% of the gap), and the largest 1.9 eV. Counting unstable charges too, 27 of 424 states fell by over 0.1 eV. This record's values include no such further random structures.", "To scale any error here, 0.1 eV is 1.9% of this crystal's gap in HSE06. The tests and other runs of ours that the methods' notes cite mostly used earlier builds of the programs."], "on r²SCAN": ["Aligned by the mean electrostatic potential, HSE06's valence-band top lies 0.70 eV below r²SCAN's, and its conduction-band bottom 0.36 eV above r²SCAN's, whose gap is 4.15 eV with the supercell's settings. Unless it is said below, a deep level stays put while those edges move, so its depth changes by that edge's shift.", "With r²SCAN, VASP also relaxed the states that are stable or nearly so in a larger supercell, of 144 atoms whose images lie 12.5 Å apart, and corrected them likewise. That changed their energies by −0.01 eV at +3, 0.00 eV at +2, −0.02 eV at +1, +0.03 eV at 0, +0.09 eV at −1, +0.10 eV at −2 and +0.14 eV at −3. The results include those changes, while the structures and the relaxation that follows a capture are the first cell's. Any other charge takes the change of the nearest one that was repeated. Counting from the valence-band top, the first cell alone gave (+3/+1) at 2.19 eV; (+1/−1) at 3.54 eV; (−1/−2) at 4.93 eV; (−2/−3) at 5.00 eV. Not all of that is settled.", "The level (+3/+1) takes more than one electron at once, but there the charge +2 lies 0.07 eV higher, so near that a negative U isn't shown. The level (+1/−1) takes more than one electron at once (negative U), and there the charge 0 lies 0.23 eV higher.", "At a charge of +3, it has 4 O at 1.99 Å. At a charge of +1, it has 3 O at 2.04 to 2.21 Å. At a charge of −1, it has 4 O at 2.22 to 2.61 Å and 2 Zr at 2.57 to 2.67 Å, and one O atom has moved 1.0 Å away from it. At a charge of −2, with one unpaired electron and 55% of the atoms' spin on two Zr, it has 4 O at 2.27 to 2.65 Å and 3 Zr at 2.54 to 2.68 Å, and one O atom has moved 1.0 Å away from it. At a charge of −3, it has 4 O at 2.33 to 2.83 Å and 4 Zr at 2.57 to 2.82 Å, and one O atom has moved 1.7 Å away from it.", "At a charge of +3 the defect can capture an electron from the conduction-band bottom, which frees 2.96 eV. The atoms then move, by 1.7 amu^½ Å in mass-weighted distance, and give 1.22 eV to phonons, so the emission peaks at 1.74 eV. Of that relaxation, 0.31 eV is the correction for the cell's size, mostly for the ions' polarisation beyond it. The motion and its forces are only those within the cell. By the forces that set off that motion, the phonons' mean energy is 73 meV, and so the Huang–Rhys factor is 17. That makes the band 0.70 eV wide at half its height in the cold, and 0.75 eV at 300 K. The two states' parabolas cross 0.62 eV up, which is the classical barrier to capture without light. Any error in HSE06's gap passes into these energies. This capture is at the level (+3/+2), 2.25 eV above the valence-band top and 2.96 eV below the conduction-band bottom. That isn't among the levels above, since the state at a charge of +2 misses being stable by 0.07 eV where it comes nearest. In that state, with one unpaired electron and 42% of the atoms' spin on one Au, it has 4 O at 2.11 Å. Stiff modes rule the phonons' mean energy, so the Huang–Rhys factor is a lower bound. This isn't the light of a transition within Au's own d or f shells, which wasn't calculated. In our tests of an earlier version of this method in GaN, emission peaks were 0.15 to 0.9 eV too low, or 4 to 26% of its gap.", "Where Au has a partly filled d or f shell, its levels are less sure, since r²SCAN misplaces such a shell.", "A charge more negative than −1 would be unusual for this defect, and isn't counted. Its last electrons may be trapped on the host's atoms beside it. Whether a charge more negative than −1 is stable isn't known, since that turns on an energy that this method can't give.", "These numbers aren't settled, and are only for information. With the Fermi level at the valence-band top, the formation energy came out at 14.69 eV at a charge of −2 and 19.73 eV at −3. Counted from the valence-band top, the runs put the level (−1/−2) at 4.94 eV and the level (−2/−3) at 5.04 eV.", "With the Fermi level less than 0.60 eV above the valence-band top its energy is below zero, so it would form until it had pushed the Fermi level back.", "The size correction reaches 1.7 eV in the first supercell, so the energy at a charge of +3 is less sure. HSE06 often makes so wide a gap too narrow, by a few tenths of an eV or, in the widest, by over 2 eV, so levels may lie further from one edge or both than is given, and one just inside the true gap may be missed. The edges' error also passes into the formation energies of charged states, and of those with a shallow or localised carrier.", "The chemical potentials rest on energies at 0 K in r²SCAN, by our DFT code, of the elements, the host and any competing phases, each relaxed within its symmetry and searched for lower magnetic states in small cells. Those phases were picked from lists of known and predicted crystals by earlier calculations and learned potentials' estimates, so one may have been missed. Unmeasured cells that seem to be only the host with a little of the guest weren't counted."], "on HSE06": ["Our DFT code then relaxed the perfect cell and eight of the defect's structures in HSE06, on the same lattice. The perfect cell's atoms moved by up to 0.01 Å, which gained 0.04 eV, and the defect's structures were given the same moves beforehand. The valence-band top and the gap of 5.29 eV are HSE06's by our DFT code for the crystal's own cell, whose atoms were relaxed likewise, but on a k-mesh and with its symmetry kept. That widened the gap by 0.08 eV.", "The study in r²SCAN has these doubts. A charge more negative than −1 would be unusual for this defect, and isn't counted. Its last electrons may be trapped on the host's atoms beside it. Whether a charge more negative than −1 is stable isn't known, since that turns on an energy that this method can't give. The hybrid started only from its structures, so a level beside a charge of −2 isn't settled here either.", "At each structure's end our DFT code searched for a lower electronic state, with the net spin free. The atoms were held in that search, so it can miss a state that is lower only once they have moved. For the states that count it found none more than 0.03 eV lower.", "With r²SCAN, VASP also relaxed the states that are stable or nearly so in a larger supercell, of 144 atoms whose images lie 12.5 Å apart, and corrected them likewise. That changed their energies by −0.01 eV at +3, 0.00 eV at +2, −0.02 eV at +1, +0.03 eV at 0, +0.09 eV at −1, +0.10 eV at −2 and +0.14 eV at −3. HSE06 wasn't run in that cell, and its energies at those charges are given the same changes. Any other charge takes the change of the nearest one that was repeated.", "As the Fermi level rises through the gap, the defect's charge seems to go from +3 to +1, then −1, then −2, then −3. (+3/+1) lies 2.24 eV above the valence-band top and 3.04 eV below the conduction-band bottom. It takes more than one electron at once, but there the charge +2 lies 0.09 eV higher, so near that a negative U isn't shown. (+1/−1) lies 3.78 eV above the valence-band top and 1.51 eV below the conduction-band bottom. It takes more than one electron at once (negative U), and there the charge 0 lies 0.25 eV higher. (−1/−2) isn't settled, and came out 5.07 eV above the valence-band top and 0.22 eV below the conduction-band bottom. (−2/−3) isn't settled, and came out 5.16 eV above the valence-band top and 0.13 eV below the conduction-band bottom.", "Counting from the valence-band top, the study from r²SCAN's energies, in HSE06's gap of 5.21 eV on r²SCAN's structure, has (+3/+1) at 2.18 eV; (+1/−1) at 3.60 eV; (−1/−2) at 4.94 eV; (−2/−3) at 5.04 eV. Not all of that study's levels are settled.", "At a charge of +3, it has 4 O at 1.96 Å. At a charge of +1, it has 3 O at 2.04 to 2.20 Å. At a charge of −1, it has 4 O at 2.19 to 2.62 Å and 2 Zr at 2.59 to 2.66 Å, and one O atom has moved 0.9 Å away from it. At a charge of −2, with one unpaired electron and 60% of the atoms' spin on three Zr, it has 4 O at 2.25 to 2.66 Å and 3 Zr at 2.55 to 2.68 Å, and one O atom has moved 1.1 Å away from it. At a charge of −3, it has 3 O at 2.30 to 2.66 Å and 3 Zr at 2.57 to 2.74 Å, and one O atom has moved 1.7 Å away from it.", "The defect's own relaxation in HSE06 gained 0.04 eV at +3, 0.02 eV at +2, 0.02 eV at +1, 0.02 eV at 0, 0.03 eV at −1, 0.03 eV at −2 and 0.04 eV at −3.", "The following capture's numbers are only for information, and aren't settled, since one of its two states isn't counted as stable. At a charge of +3 the defect can capture an electron from the conduction-band bottom, which frees 2.95 eV. The atoms then move, by 1.7 amu^½ Å in mass-weighted distance, and give 1.41 eV to phonons, so the emission peaks at 1.55 eV. Of that relaxation, 0.33 eV is the correction for the cell's size, mostly for the ions' polarisation beyond it. The motion and its forces are only those within the cell. By the forces that set off that motion, the phonons' mean energy is 78 meV, and so the Huang–Rhys factor is 18. That makes the band 0.78 eV wide at half its height in the cold, and 0.82 eV at 300 K. The two states' parabolas cross 0.43 eV up, which is the classical barrier to capture without light. Any error in HSE06's gap passes into these energies. This capture is at the level (+3/+2), 2.33 eV above the valence-band top and 2.95 eV below the conduction-band bottom. That isn't among the levels above, since the state at a charge of +2 misses being stable by 0.09 eV where it comes nearest. In that state, with one unpaired electron and 42% of the atoms' spin on one Au, it has 4 O at 2.10 Å.", "Where Au has a partly filled d or f shell, its levels are less sure, since its starting structures and spins come from semilocal functionals, and a hybrid too can misplace such a shell. That near the conduction-band bottom, and at so high a charge, (−1/−2) and (−2/−3) may not lie in the gap at all, given the error of the correction for the cell's size.", "HSE06 often makes so wide a gap too narrow, by a few tenths of an eV or, in the widest, by over 2 eV, so levels may lie further from one edge or both than is given, and one just inside the true gap may be missed."], "on DD-RSH-CAM": ["Our DFT code then relaxed the perfect cell and eight of the defect's structures in DD-RSH-CAM, on the same lattice. The perfect cell's atoms moved by up to 0.06 Å, which gained 0.17 eV, and the defect's structures were given the same moves beforehand. The valence-band top and the gap of 6.33 eV are DD-RSH-CAM's by our DFT code for the crystal's own cell, whose atoms were relaxed likewise, but on a k-mesh and with its symmetry kept. That widened the gap by 0.17 eV. DD-RSH-CAM's share of exact exchange falls from 100% at short range to 21% at long range, which is the inverse of the crystal's electronic permittivity, and is half way between at 0.3 Å. Where a band edge is made of d levels whose shell isn't full, DD-RSH-CAM's gap can be far too wide: by 1 to 3 eV in the monoxides from MnO to NiO (Liu et al., 2020, J. Phys.: Condens. Matter 32, 015502). In our tests it is 0.7 eV too wide in TiO₂, whose shell is empty, and in LiCoO₂, whose cobalt has no moment, it is 6.5 eV where HSE06 gives 4.2.", "The study in r²SCAN has these doubts. A charge more negative than −1 would be unusual for this defect, and isn't counted. Its last electrons may be trapped on the host's atoms beside it. Whether a charge more negative than −1 is stable isn't known, since that turns on an energy that this method can't give. The hybrid started only from its structures, so a level beside a charge of −2 isn't settled here either.", "At each structure's end our DFT code searched for a lower electronic state, with the net spin free. The atoms were held in that search, so it can miss a state that is lower only once they have moved. For the states that count it found none more than 0.03 eV lower.", "With r²SCAN, VASP also relaxed the states that are stable or nearly so in a larger supercell, of 144 atoms whose images lie 12.5 Å apart, and corrected them likewise. That changed their energies by −0.01 eV at +3, 0.00 eV at +2, −0.02 eV at +1, +0.03 eV at 0, +0.09 eV at −1, +0.10 eV at −2 and +0.14 eV at −3. DD-RSH-CAM wasn't run in that cell, and its energies at those charges are given the same changes. Any other charge takes the change of the nearest one that was repeated.", "As the Fermi level rises through the gap, the defect's charge seems to go from +3 to +1, then −1, then −2, then −3. (+3/+1) lies 2.87 eV above the valence-band top and 3.46 eV below the conduction-band bottom. It takes more than one electron at once, but there the charge +2 lies 0.03 eV higher, so near that a negative U isn't shown. (+1/−1) lies 4.51 eV above the valence-band top and 1.82 eV below the conduction-band bottom. It takes more than one electron at once (negative U), and there the charge 0 lies 0.22 eV higher. (−1/−2) isn't settled, and came out 5.79 eV above the valence-band top and 0.54 eV below the conduction-band bottom. (−2/−3) isn't settled, and came out 5.95 eV above the valence-band top and 0.38 eV below the conduction-band bottom.", "Counting from the valence-band top, the study from r²SCAN's energies, in HSE06's gap of 5.2 eV, has (+3/+1) at 2.18 eV; (+1/−1) at 3.60 eV; (−1/−2) at 4.94 eV; (−2/−3) at 5.04 eV. That puts (+3/+1) 3.03 eV, (+1/−1) 1.61 eV, (−1/−2) 0.27 eV and (−2/−3) 0.17 eV below HSE06's conduction-band bottom. Not all of that study's levels are settled.", "At a charge of +3, it has 4 O at 1.96 Å. At a charge of +1, it has 3 O at 2.05 to 2.19 Å. At a charge of −1, it has 4 O at 2.18 to 2.63 Å and 1 Zr at 2.59 Å, and one O atom has moved 0.9 Å away from it. At a charge of −2, with one unpaired electron and 50% of the atoms' spin on two Zr, it has 4 O at 2.23 to 2.67 Å and 3 Zr at 2.55 to 2.68 Å, and one O atom has moved 1.0 Å away from it. At a charge of −3, it has 3 O at 2.29 to 2.65 Å and 3 Zr at 2.58 to 2.74 Å, and one O atom has moved 1.7 Å away from it.", "The defect's own relaxation in DD-RSH-CAM gained 0.17 eV at +3, 0.06 eV at +2, 0.06 eV at +1, 0.05 eV at 0, 0.09 eV at −1, 0.09 eV at −2 and 0.14 eV at −3.", "The following capture's numbers are only for information, and aren't settled, since one of its two states isn't counted as stable. At a charge of +3 the defect can capture an electron from the conduction-band bottom, which frees 3.43 eV. The atoms then move, by 1.8 amu^½ Å in mass-weighted distance, and give 1.44 eV to phonons, so the emission peaks at 1.99 eV. Of that relaxation, 0.31 eV is the correction for the cell's size, mostly for the ions' polarisation beyond it. The motion and its forces are only those within the cell. By the forces that set off that motion, the phonons' mean energy is 79 meV, and so the Huang–Rhys factor is 18. That makes the band 0.80 eV wide at half its height in the cold, and 0.83 eV at 300 K. The two states' parabolas cross 0.69 eV up, which is the classical barrier to capture without light. Any error in DD-RSH-CAM's gap passes into these energies. This capture is at the level (+3/+2), 2.90 eV above the valence-band top and 3.43 eV below the conduction-band bottom. That isn't among the levels above, since the state at a charge of +2 misses being stable by 0.03 eV where it comes nearest. In that state, with one unpaired electron and 40% of the atoms' spin on one Au, it has 4 O at 2.05 to 2.13 Å.", "Where Au has a partly filled d or f shell, its levels are less sure, since its starting structures and spins come from semilocal functionals, and a hybrid too can misplace such a shell."]}, "run_times": ["HSE06 single point, with a search for lower states, in our DFT code (72 atoms): 295 s on 8 vCPUs (AMD EPYC).", "HSE06 relaxation, with a search for lower states, in our DFT code (72 atoms): 188 s on 8 vCPUs (AMD EPYC).", "HSE06 band edges of the host in our DFT code (12 atoms): 12 s on 16 vCPUs (AMD EPYC).", "HSE06 relaxation of the host's own cell in our DFT code (12 atoms): 41 s on 8 vCPUs (AMD EPYC).", "HSE06 band edges of the host in our DFT code (12 atoms): 31 s on 8 vCPUs (Intel Xeon).", "HSE06 relaxation, with a search for lower states, in our DFT code, 8 runs (73 atoms): 16 to 37 s each on one H200.", "DD-RSH-CAM single point, with a search for lower states, in our DFT code (72 atoms): 439 s on 8 vCPUs (AMD EPYC).", "DD-RSH-CAM relaxation, with a search for lower states, in our DFT code (72 atoms): 479 s on 8 vCPUs (AMD EPYC).", "DD-RSH-CAM band edges of the host in our DFT code (12 atoms): 20 s on 16 vCPUs (AMD EPYC).", "DD-RSH-CAM relaxation of the host's own cell in our DFT code (12 atoms): 230 s on 8 vCPUs (Intel Xeon).", "DD-RSH-CAM band edges of the host in our DFT code (12 atoms): 51 s on 8 vCPUs (AMD EPYC).", "DD-RSH-CAM relaxation, with a search for lower states, in our DFT code, 8 runs (73 atoms): 29 to 58 s each on one H200.", "HSE06 single point, with a search for lower states, in our DFT code (73 atoms): 16 s on one H200.", "DD-RSH-CAM single point, with a search for lower states, in our DFT code (73 atoms): 23 s on one H200.", "HSE06 single point of a reference in our DFT code (1 atoms): 15 s on 8 vCPUs (AMD EPYC).", "r²SCAN single point, with a search for lower states, in our DFT code, 6 runs (72 to 73 atoms): 31 to 72 s each on 8 vCPUs (AMD EPYC).", "r²SCAN single point of a reference in our DFT code (1 atoms): 7 s on 8 vCPUs (Intel Xeon).", "G₀W₀ of the host in our DFT code (12 atoms): 22 s on 16 vCPUs (AMD EPYC).", "G₀W₀ of a doped supercell in our DFT code, 4 runs (73 atoms): 47 to 177 s each on 16 vCPUs (AMD EPYC)."]}